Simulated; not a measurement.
{"formula": "La6Ir3Ga", "space_group": "P2_1/m", "property": "Bader charges", "method": {"name": "r²SCAN, with Bader's analysis of the density", "program": "our DFT code", "known_error": "In our tests on over 100 crystals, our DFT code's and VASP's mean charges of an element differed by 0.01 e in the median, and by about 0.3 e at most, in perchlorates, where our DFT code's match a calculation with all the electrons."}, "notes": ["Sites are numbered by element in the order of the structure's list, and are given only where an element's atoms differ by 0.05 e or more.", "A Bader charge is not an oxidation state: in a salt it's usually smaller, and in an alloy it also counts how the atoms share the space.", "Our own script averages the atoms' charges, and gives any maximum of the density on a bond between two like atoms of a non-metal or metalloid to those atoms.", "Electrons between the atoms, as in an electride, count as an atom's unless the density has a maximum there.", "The values leave out spin–orbit coupling."], "structure": {"cell": {"a": 12.019, "b": 4.241, "c": 12.396, "beta": 108.4}, "sites": [["La", "2e", 0.0376, 0.25, 0.3946], ["La", "2e", 0.1039, 0.25, 0.9421], ["La", "2e", 0.3692, 0.25, 0.5359], ["La", "2e", 0.5773, 0.25, 0.9112], ["La", "2e", 0.7103, 0.25, 0.2397], ["La", "2e", 0.7805, 0.25, 0.7394], ["Ir", "2e", 0.0524, 0.25, 0.1649], ["Ir", "2e", 0.341, 0.25, 0.9168], ["Ir", "2e", 0.8104, 0.25, 0.503], ["Ga", "2e", 0.4518, 0.25, 0.3014]], "relaxed_in": "r²SCAN", "starting_structure": "a calculated one from the Alexandria database"}, "values": {"mean_charges_e": {"La": 1.27, "Ir": -2.01, "Ga": -1.58}, "charges_of_unlike_sites_e": {"La1": 1.21, "La2": 1.32, "La3": 1.27, "La4": 1.26, "La5": 1.25, "La6": 1.28, "Ir1": -1.99, "Ir2": -1.95, "Ir3": -2.08}, "mean_basin_volumes_Å3": {"La": 26.2, "Ir": 35.1, "Ga": 37.1}}, "ground_state": {"method": "r²SCAN", "program": "our DFT code", "energy_above_hull_meV_per_atom": 25, "magnetic_order": "none"}, "run_times": {"this_property": ["Our DFT code, r²SCAN single point with Bader charges (20 atoms, 144 k-points): 63 s on 16 vCPUs (Intel Xeon)."]}}